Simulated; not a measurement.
{"fragment": "CH3NCH2", "formula": "C2H5N", "face": "tetragonal MoSi₂(110)", "about": "Part of a network of reactions for the thermal atomic layer deposition of MoSi2 on itself. The slab was cut from the crystal at rev-vdW-DF2's lattice (a = 3.215, c = 7.867 Å), and is 6.8 Å thick, with its lowest 50% of atoms held and Mo and Si outermost. In rev-vdW-DF2 its surface energy is 8% above that of the lowest face that was tried, (112), at chemical potentials midway between those of the film's equilibria with its two neighbouring solids. In rev-vdW-DF2's tests of this slab with Cl, CO and an adatom, a finer k-mesh than the energies' moved an energy of adsorption by up to 0.005 eV (0.2%), a wider cell (where the site was the same) by 0.007 eV (0.3%), and more held layers by 0.04 eV (2.1%), where the percentages are of those energies' mean size. The film is taken to be this form of the crystal, though it may grow in another, or be amorphous.", "method": "Plane-wave PAW DFT. rev-vdW-DF2 made the structures and vibrations, from starts that learned potentials proposed, and r²SCAN+rVV10, optB88-vdW and RPBE are single points on those structures. optB88-vdW is close kin to rev-vdW-DF2, so their agreement shows little, and RPBE has no dispersion, so it binds large fragments too weakly. A star marks what is adsorbed. Each fragment is alone in its cell on a clean face, where a film that grows is crowded and rough. Energies are electronic, with no zero-point energy unless they say so. The slab is Mo28Si56, with its lowest 42 atoms held, in a cell of 1.25 nm² by 25 Å, with a dipole correction. Its k-mesh is 2×2 shifted for structures and 3×3 for energies, which are extrapolated from a Gaussian smearing of 0.2 eV. Each energy had a search for lower electronic states. rev-vdW-DF2's also tested for a magnet, and the other methods have spin only where it found one. Free molecules and solids were relaxed in rev-vdW-DF2 too, in cells and meshes of their own, and each method has one cutoff for them and the slab. Atoms count as bonded within 1.22 times the sum of their covalent radii plus 0.1 Å, and hollows of different stacking aren't told apart. Wavenumbers are with the slab held still, so by the reduced mass the stretch of a bond to one of its atoms is too low, by up to about half where that atom is much the lighter.", "search": "The learned potential PET-MAD relaxed 112 starts, which were made by docking it at random sites. It then tried 64 changes to the lowest. Another learned potential relaxed 144 more starts. DFT relaxed 3 of the proposed structures.", "known_errors": ["Against 9 binding energies of H, O and small molecules on Ru, Rh and Ir, derived from measurements, the mean absolute error was 0.33 eV (29% of the mean size) in rev-vdW-DF2, 0.49 (43%) in r²SCAN+rVV10, 0.33 (29%) in optB88-vdW and 0.29 (25%) in RPBE. In rev-vdW-DF2, all of them were too strong. RPBE's error is mostly that of NH₃ and two alkanes, which it binds too weakly or not at all. In rev-vdW-DF2, 7 differences between them of over 0.2 eV (0.61 on average) were 25% off, and 100% had the right sign. So rev-vdW-DF2 missed our pass mark (0.2 eV and 25%, with differences under 50% off and 85% right in sign). Trends between faces are barely tested. No measured case had a halogen, a precursor or a large ligand, or was on Mo or a compound.", "A random 75 early fragments were searched again, about three times as hard and from another seed. In rev-vdW-DF2 that found a state over 0.1 eV lower (3% of a mean formation energy) in 6 of them, by at most 0.8 eV. The larger ones among them had had about 50 to 65 starts on PET-MAD, where later ones have 112."], "adsorption_energy_eV": {"reaction": "CH3NCH2(g) → CH3NCH2*", "rev-vdW-DF2": -2.15, "r²SCAN+rVV10": -2.36, "optB88-vdW": -2.09, "RPBE": -1.02, "range": "1.34 eV, 70% of their mean size (0.27 eV without RPBE)", "signs": "agree"}, "formation_energy_eV": {"reaction": "2 CH4(g) + NH3(g) → CH3NCH2* + 3 H2(g)", "rev-vdW-DF2": 0.96, "r²SCAN+rVV10": 1.14, "optB88-vdW": 0.96, "RPBE": 2.3, "range": "1.34 eV, 100% of their mean size (0.18 eV without RPBE)", "signs": "agree"}, "desorption": {"about": "Whole, by detailed balance with an ideal gas, assuming that every collision sticks with no barrier, on 15 sites a nm². It may react sooner. The adsorbate's atoms vibrate harmonically on a rigid slab, with imaginary modes and those under 50 cm⁻¹ raised to that, which understates the entropy of what is loosely bound.", "°C": [200, 300, 400], "rev-vdW-DF2_zero_point_change_on_adsorbing_eV": 0.04, "free_energy_of_adsorption_at_10_Pa_eV": {"rev-vdW-DF2": [-0.76, -0.47, -0.19], "r²SCAN+rVV10": [-0.97, -0.68, -0.4], "optB88-vdW": [-0.7, -0.41, -0.13], "RPBE": [0.37, 0.65, 0.93]}, "log10_rate_constant_per_s": {"rev-vdW-DF2": [-4.0, -0.1, 2.6], "r²SCAN+rVV10": [-6.2, -1.9, 1.0], "optB88-vdW": [-3.3, 0.4, 3.0], "RPBE": [8.0, 9.8, 11.0], "range": [14.2, 11.7, 10.0], "range_without_RPBE": [2.9, 2.3, 2.0]}}, "in_rev-vdW-DF2": {"bonded": "C to 1 Mo and 1 Si; N to 1 Mo and 1 Si", "bonds_to_the_slab_Å": {"C1–Si(s)": [1.94], "C1–Mo(s)": [2.64], "N4–Si(s)": [1.85], "N4–Mo(s)": [2.34]}, "own_bonds_Å": {"C1–H2": 1.11, "C1–H3": 1.15, "C1–N4": 1.47, "N4–C5": 1.47, "C5–H6": 1.1, "C5–H7": 1.1, "C5–H8": 1.1}, "bader_charge_e": -1.36, "bader_charges_e": {"C1": -0.35, "H2": 0.04, "H3": -0.06, "N4": -1.35, "C5": 0.31, "H6": 0.01, "H7": 0.01, "H8": 0.02}, "work_function_eV": {"clean": 4.45, "with_it": 4.0}, "d_band_centre_of_the_bonded_atoms_when_clean_eV": -0.11, "largest_move_of_a_slab_atom_Å": 0.2, "wavenumbers_cm-1": "125 183 232 260 331 380 459 574 654 907 1058 1072 1119 1122 1200 1383 1396 1420 1436 2418 2897 2922 2965 2994", "poses_and_their_eV_above_it_on_the_structures_mesh": [["C to 1 Mo and 1 Si; N to 1 Mo and 1 Si", 0.0], ["C to 1 Mo and 1 Si; H to 1 Mo; N to 1 Mo and 1 Si", 0.58], ["N to 1 Mo", 0.69]], "structure_Å": "C1 0.00 0.00 1.62; H2 0.73 0.11 2.44; H3 -0.59 -0.95 1.92; N4 -0.90 1.15 1.48; C5 -1.54 1.57 2.73; H6 -2.06 0.71 3.21; H7 -0.78 1.96 3.43; H8 -2.28 2.36 2.53; Si(s) 0.98 0.12 -0.04; Mo(s) -0.86 -1.83 -0.07; Si(s) -1.89 0.71 -0.02; Mo(s) -0.04 2.71 -0.04"}, "run_times": ["a search for a fragment's poses with the learned potential PET-MAD (92 atoms): 597 s on 16 vCPUs (AMD EPYC).", "relaxations with a learned potential, and not DFT (92 atoms): 20 s on one shared H100.", "rev-vdW-DF2 relaxation of a slab, 4 runs (84 to 92 atoms): 23 to 171 s each on 16 vCPUs (AMD EPYC, Intel Xeon).", "rev-vdW-DF2 single point on a slab, with a search for lower electronic states, 3 runs (84 to 92 atoms): 23 to 313 s each on 16 vCPUs (AMD EPYC).", "r²SCAN+rVV10 single point on a slab, with a search for lower electronic states, 2 runs (84 to 92 atoms): 89 to 121 s each on 16 vCPUs (AMD EPYC).", "optB88-vdW single point on a slab, with a search for lower electronic states, 2 runs (84 to 92 atoms): 34 to 96 s each on 16 vCPUs (AMD EPYC, Intel Xeon).", "RPBE single point on a slab, with a search for lower electronic states, 2 runs (84 to 92 atoms): 37 to 124 s each on 16 vCPUs (AMD EPYC, Intel Xeon).", "rev-vdW-DF2 force constants of an adsorbate by finite differences in the DFT code, 2 runs (92 atoms): 388 to 881 s each on 16 vCPUs (AMD EPYC, Intel Xeon)."]}